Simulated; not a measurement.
{"formula": "Al2W3O12", "space_group": "Pbcn", "property": "band gap", "method": {"name": "HSE06, without phonons or spin–orbit coupling, but for the values that name the coupling", "program": "dft", "known_error": "In our tests on 35 oxides of early transition metals to which it gave over 4 eV, HSE06's gap was always wider than the measured one, mostly an edge of absorption, by 1.0 eV on average."}, "notes": ["HSE06's band edges were sought on its k-mesh, at points where the ground state's bands lie at or near their edges, and where its own levels pointed to a narrower gap. So a place that symmetry doesn't fix is usually taken from those bands, and is only rough.", "The change that spin–orbit coupling makes to the gap is from HSE06 made self-consistent with it.", "Coordinates of k are in the reciprocal axes of the conventional cell."], "values": {"band_gap_eV": 6.12, "gap_type": "indirect", "valence_top_at": "Γ", "conduction_bottom_at": "near k = (0, 0.42, 0)", "least_direct_gap_eV": 6.18, "least_direct_gap_at": "near k = (0, 0.17, 0)", "band_gap_with_spin_orbit_eV": 6.08, "least_direct_gap_with_spin_orbit_eV": 6.12}, "structure": {"cell": {"a": 12.615, "b": 9.075, "c": 9.159}, "sites": [["Al", "8d", 0.1194, 0.2503, 0.0346], ["W", "4c", 0, 0.524, 0.25], ["W", "8d", 0.1448, 0.1031, 0.3809], ["O", "8d", 0.021, 0.1818, 0.427], ["O", "8d", 0.0646, 0.365, 0.8813], ["O", "8d", 0.0959, 0.41, 0.1646], ["O", "8d", 0.1395, 0.0901, 0.908], ["O", "8d", 0.1699, 0.137, 0.1933], ["O", "8d", 0.2445, 0.182, 0.4925]], "relaxed_in": "r²SCAN", "starting_structure": "a calculated one from the Materials Project"}, "ground_state": {"method": "r²SCAN", "program": "dft", "energy_above_hull_meV_per_atom": 12, "band_gap_eV": 5.02, "band_gap_with_spin_orbit_eV": 4.98, "magnetic_order": "none"}, "notes_on_the_results": {"notes": ["At their nearest, the two edges' k-points lie 0.29 Å⁻¹ apart."]}, "run_times": {"this_property": ["HSE06 single point with band energies (68 atoms, 4 k-points, bands at 2 k-points): 3.5 min on 32 vCPUs (AMD EPYC).", "HSE06+SOC single point with band energies (68 atoms, 4 k-points, bands at 2 k-points): 2.2 h on 16 vCPUs (AMD EPYC).", "Together these used 37 vCPU-hours."]}}